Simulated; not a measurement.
{"step": "Al(C2H5)* + H* → Al* + C2H6*", "face": "Al₃Ta(110)", "about": "Part of a network of reactions for the thermal atomic layer deposition of Al3Ta on itself. The slab was cut from the crystal at rev-vdW-DF2's lattice (a = 3.846, c = 8.550 Å), and is 8.1 Å thick, with its lowest 57% of atoms held and Al outermost. In rev-vdW-DF2 it had the lowest surface energy of 23 endings of 9 low-index faces that aren't polar, each in its smallest cell, at chemical potentials midway between those of the film's equilibria with its two neighbouring solids. In rev-vdW-DF2's tests of this slab with Cl, CO and an adatom, a finer k-mesh than the energies' moved an energy of adsorption by up to 0.01 eV (0.7%), a wider cell (where the site was the same) by 0.01 eV (0.6%), and more held layers by 0.04 eV (2.3%), where the percentages are of those energies' mean size.", "method": "Plane-wave PAW DFT in our DFT code. rev-vdW-DF2 made the structures and vibrations, from starts that learned potentials proposed, and r²SCAN+rVV10, optB88-vdW and RPBE are single points on those structures. optB88-vdW is close kin to rev-vdW-DF2, so their agreement shows little, and RPBE has no dispersion, so it binds large fragments too weakly. A star marks what is adsorbed. Each fragment is alone in its cell on a clean face, where a film that grows is crowded and rough. Energies are electronic, with no zero-point energy unless they say so. The slab is Al66Ta18, with its lowest 48 atoms held, in a cell of 1.40 nm² by 25 Å, with a dipole correction. Its k-mesh is 2×2 shifted for structures and 3×3 for energies, which are extrapolated from a Gaussian smearing of 0.2 eV. Each energy had a search for lower electronic states. rev-vdW-DF2's also tested for a magnet, and the other methods have spin only where it found one. Wavenumbers are with the slab held still, so by the reduced mass the stretch of a bond to one of its atoms is too low, by up to about half where that atom is much the lighter. Reactants and products are each at their lowest found, and apart, from runs that aren't among those timed here. Atoms count as bonded within 1.22 times the sum of their covalent radii plus 0.1 Å, and hollows of different stacking aren't told apart.", "search": "The learned potential PET-MAD began 18 scans and 40 guesses with the bonds half made, and refined the lowest, which it also tried at 24 other places. Another learned potential climbed from 32 copies of the lowest tops. DFT tried 4 of the lowest paths, and a lower one may exist. Moves between sites and conformers are taken to be faster than the step. One calculator jumped between all these structures, which is the likely cause of any warning on its trajectory's energy.", "known_errors": ["Against 15 barriers of small molecules on Ru, Rh, Ir and NiAl, derived from measurements (three are those of functionals that match molecular beams, one of them RPBE), the mean absolute error was 0.41 eV (46% of the mean size) in rev-vdW-DF2, 0.50 (55%) in r²SCAN+rVV10, 0.35 (39%) in optB88-vdW and 0.16 (18%) in RPBE. On average rev-vdW-DF2 put the 7 from the gas 0.56 eV (77%) too low, the 5 splittings on the surface 0.29 eV (31%) too low and the 3 recombinations 0.28 eV (22%) too high. In rev-vdW-DF2, 29 differences between them of over 0.2 eV (0.87 on average) were 58% off, and 86% had the right sign. So rev-vdW-DF2 missed our pass mark (0.2 eV and 25%, with differences under 50% off and 85% right in sign). RPBE met it. Trends between faces are barely tested. No measured case had a halogen, a precursor or a large ligand, or was on Mo or a silicide.", "In all 26 whole reactions that were checked against tabulated enthalpies (of metal halides, carbonyls and RuO₄), all four methods put the way from the gaseous precursor to the film too far uphill, by a mean 1.6 to 1.9 eV a molecule (47% to 57% of the mean size). Their spread doesn't show this error, and how it's shared among the steps is unknown.", "A random 162 steps were searched again on PET-MAD alone, about three times as hard and from another seed. In rev-vdW-DF2 its top was over 0.1 eV lower (about 14% of a typical barrier) in 24, and that much higher in 11. Only 10 of the lower ones were converged saddles that lead to the products, and those were at most 0.5 eV lower.", "As a test of the program alone, VASP made r²SCAN+rVV10 single points on the same structures for 1099 steps of smaller fragments without spin. Its barriers differed from our DFT code's by a mean 0.004 eV (0.6% of their mean size), and by at most 0.03."], "outcome": "The top is a saddle that was converged on DFT's forces, with a negative curvature along its mode. DFT relaxations from its two sides gave the structures before and after it. Those could stop at 0.05 eV/Å, so either may be a shelf and no true minimum.", "top_above_the_reactants_eV": {"rev-vdW-DF2": 1.24, "r²SCAN+rVV10": 1.35, "optB88-vdW": 1.3, "RPBE": 1.3, "range": "0.11 eV, 8% of their mean size (0.11 eV without RPBE)"}, "reaction_energy_eV": {"rev-vdW-DF2": -0.65, "r²SCAN+rVV10": -0.61, "optB88-vdW": -0.64, "RPBE": -0.81, "range": "0.20 eV, 30% of their mean size (0.04 eV without RPBE)", "signs": "agree"}, "rates": {"about": "By transition-state theory, at kT/h over the highest in free energy of the top and the two sides, with no tunnelling, diffusion or count of equivalent paths. Where two fragments meet, a constant is per site, and is to be multiplied by both coverages. The adsorbate's atoms vibrate harmonically on a rigid slab, with imaginary modes and those under 50 cm⁻¹ raised to that, which understates the entropy of what is loosely bound.", "°C": [200, 300, 400], "forward": {"rev-vdW-DF2_zero_point_change_to_the_top_eV": -0.02, "rev-vdW-DF2_prefactor_over_the_top_at_300_°C_per_s": "5.7e+12", "log10_rate_constant_per_s": {"rev-vdW-DF2": [-0.3, 2.0, 3.6], "r²SCAN+rVV10": [-1.5, 1.0, 2.8], "optB88-vdW": [-1.0, 1.5, 3.2], "RPBE": [-1.0, 1.4, 3.2], "range": [1.2, 1.0, 0.8], "range_without_RPBE": [1.2, 1.0, 0.8]}}, "backward": {"rev-vdW-DF2_zero_point_change_to_the_top_eV": -0.15, "rev-vdW-DF2_prefactor_over_the_top_at_300_°C_per_s": "1.5e+11", "log10_rate_constant_per_s": {"rev-vdW-DF2": [-7.4, -4.1, -1.8], "r²SCAN+rVV10": [-8.1, -4.7, -2.3], "optB88-vdW": [-7.9, -4.5, -2.2], "RPBE": [-9.7, -6.1, -3.5], "range": [2.3, 2.0, 1.7], "range_without_RPBE": [0.7, 0.6, 0.5]}}}, "in_rev-vdW-DF2": {"apart": {"Al(C2H5)*": "Al to 3 Al and 1 Ta", "H*": "H to 2 Al", "Al*": "Al to 5 Al", "C2H6*": "no bond to the slab"}, "along_the_path": {"before": {"eV_against_the_top_on_the_structures_mesh": -1.9, "parting_Al1–C2_Å": 1.98, "forming_C2–H9_Å": 2.92, "bonded": "Al to 3 Al and 1 Ta; H to 1 Al"}, "top": {"eV_against_the_top_on_the_structures_mesh": 0.0, "parting_Al1–C2_Å": 2.26, "forming_C2–H9_Å": 1.47, "bonded": "Al to 3 Al and 1 Ta"}, "after": {"eV_against_the_top_on_the_structures_mesh": -1.92, "parting_Al1–C2_Å": 5.24, "forming_C2–H9_Å": 1.1, "bonded": "Al to 5 Al"}}, "at_the_top": {"bonds_to_the_slab_Å": {"Al1–Al(s)": [2.5, 2.72, 3.06], "Al1–Ta(s)": [2.75]}, "own_bonds_Å": {"Al1–C2": 2.26, "C2–H3": 1.1, "C2–H4": 1.1, "C2–C5": 1.52, "C5–H6": 1.1, "C5–H7": 1.1, "C5–H8": 1.1, "Al1–H9": 1.79}, "bader_charge_e": "not given, as its basins were doubtful", "work_function_eV": {"clean": 4.01, "with_it": 3.79}, "d_band_centre_of_the_bonded_atoms_when_clean_eV": 0.47, "largest_move_of_a_slab_atom_Å": 0.38, "wavenumbers_cm-1": "1305i 16 68 87 116 168 178 215 286 396 601 736 911 961 1026 1117 1200 1359 1382 1429 1430 1460 2913 2919 2977 2991 3006", "structure_Å": "Al1 0.00 0.00 1.37; C2 1.33 -0.07 3.20; H3 1.17 -0.99 3.78; H4 0.64 0.68 3.61; C5 2.76 0.44 3.25; H6 3.08 0.62 4.29; H7 3.46 -0.27 2.79; H8 2.86 1.40 2.70; H9 1.48 -0.83 1.95; Ta(s) 0.38 0.47 -1.31; Al(s) -1.02 2.54 0.00; Al(s) 1.70 -1.74 0.15; Al(s) -1.11 -1.96 0.28"}}, "notes_on_the_results": {"doubts": ["The minimum just before the top, with the reactants side by side, lies 0.62 eV below them apart, so the barrier from there is that much higher."]}, "run_times": ["a search for a fragment's poses with the learned potential PET-MAD (92 atoms): 658 s on 16 vCPUs (AMD EPYC).", "a search for a step's saddles with the learned potential PET-MAD (93 atoms): 2,099 s on 16 vCPUs (AMD EPYC).", "rev-vdW-DF2 search for a saddle and its ends in our DFT code, with the learned potential PET-MAD choosing the steps, 2 runs (93 atoms): 535 to 816 s each on 16 vCPUs (AMD EPYC).", "rev-vdW-DF2 relaxation of a slab in our DFT code (84 atoms): 35 s on 16 vCPUs (AMD EPYC).", "rev-vdW-DF2 single point on a slab in our DFT code, with a search for lower electronic states, 3 runs (84 to 93 atoms): 18 to 240 s each on 16 vCPUs (AMD EPYC).", "r²SCAN+rVV10 single point on a slab in our DFT code, with a search for lower electronic states, 2 runs (84 to 93 atoms): 126 to 138 s each on 16 vCPUs (AMD EPYC).", "optB88-vdW single point on a slab in our DFT code, with a search for lower electronic states, 2 runs (84 to 93 atoms): 29 to 50 s each on 16 vCPUs (AMD EPYC).", "RPBE single point on a slab in our DFT code, with a search for lower electronic states, 2 runs (84 to 93 atoms): 28 to 49 s each on 16 vCPUs (AMD EPYC).", "searches for saddles and their ends with a learned potential, and not DFT (93 atoms): 9 s on one shared H100.", "rev-vdW-DF2 force constants of an adsorbate by finite differences in our DFT code, 2 runs (93 atoms): 424 to 533 s each on 16 vCPUs (AMD EPYC)."]}